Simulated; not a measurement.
{"formula": "Ca2AuSn3", "space_group": "Fmmm", "property": "electric field gradients and quadrupole couplings", "method": {"name": "r²SCAN", "program": "dft", "known_error": "These runs use's own PAW data, which differ from the ground state's."}, "notes": ["The gradients are for atoms at rest. Vzz is the tensor's principal value of largest size. A coupling is the size of eQVzz/h, for the isotope's tabulated quadrupole moment Q (Stone, IAEA, INDC(NDS)-0833, 2021). A site's number counts its element's sites in the structure's order.", "Spin–orbit coupling is left out, which can move the gradients at and beside Au and Sn. In our tests it moved some heavy elements' by next to nothing, and Bi's in Bi₂Se₃ by over half."], "caution": "Some of these results are doubtful; see the notes after them.", "structure": {"cell": {"a": 8.889, "b": 9.345, "c": 16.175}, "sites": [["Ca", "8f", 0.25, 0.25, 0.25], ["Ca", "8g", 0.2503, 0, 0], ["Au", "8i", 0, 0, 0.3339], ["Sn", "8i", 0, 0, 0.1714], ["Sn", "16m", 0, 0.244, 0.4148]], "relaxed_in": "r²SCAN", "starting_structure": "a guess, made by putting other elements into a known structure and scaling its cell"}, "values": {"sites": {"Ca1": {"Vzz_1e21_V_per_m2": -0.3, "asymmetry": 0.64, "isotope": "43Ca", "quadrupole_coupling_size_MHz": 0.295, "highest_NQR_line_MHz": 0.06}, "Ca2": {"Vzz_1e21_V_per_m2": 0.46, "asymmetry": 0.02, "isotope": "43Ca", "quadrupole_coupling_size_MHz": 0.457, "highest_NQR_line_MHz": 0.098}, "Au": {"Vzz_1e21_V_per_m2": 21.2, "asymmetry": 0.06, "Vzz_axis": "along a", "isotope": "197Au", "quadrupole_coupling_size_MHz": 280, "highest_NQR_line_MHz": 140}, "Sn1": {"Vzz_1e21_V_per_m2": 11.1, "asymmetry": 0.87}, "Sn2": {"Vzz_1e21_V_per_m2": 9.8, "asymmetry": 0.53}}}, "ground_state": {"method": "r²SCAN", "program": "dft", "energy_above_hull_meV_per_atom": 115, "magnetic_order": "none"}, "notes_on_the_results": {"notes": ["By Löwdin's projections in the DFT code, Au's d orbitals hold 9.67 electrons, and dxy + dx²−y² − (dxz + dyz)/2 − dz² is −0.09, with z along the axis of Vzz. These counts move charge from anions to cations, so they compare only between sites with like neighbours, and to about 0.03 electron. A positive imbalance makes Vzz more positive, but uneven p orbitals, which aren't counted, often outweigh it.", "The gradient at Au is less sure than the known error says. Those of linear gold(I) were 11 to 38% too small, and those of square-planar gold(III) up to 1.9 mm/s off, most of all where the measured one is near zero.", "At Ca1, Ca2, Sn1 and Sn2, a coarser mesh of k-points may change the gradient by up to a quarter, or by 0.04 × 10²¹ V/m² where it is small.", "Where the asymmetry is near 1, Vzz's sign and axis say little."]}, "run_times": {"this_property": ["r²SCAN single point with electric field gradients (12 atoms, 576 k-points): 95 s on 4 vCPUs (Intel Xeon).", "r²SCAN single point with electric field gradients on a coarser k-mesh as a check (12 atoms, 256 k-points): 36 s on 4 vCPUs (Intel Xeon).", "r²SCAN single point (12 atoms, 252 k-points): 42 s on 4 vCPUs (AMD EPYC).", "Together these used 12 vCPU-minutes."]}}